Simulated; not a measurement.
{"formula": "Zn4Te3Se", "space_group": "P-43m", "property": "point defect", "of": {"defect": "Te on Zn's site"}, "method": {"name": "r²SCAN+rVV10 supercell at one k-point, searched from several starting structures in PBEsol, corrected for its size, and set against HSE06's band edges", "program": "VASP 6.6.1, with our DFT code for the band edges and the permittivity, and pydefect 0.10.1 for the correction", "known_error": "This sort of defect wasn't checked systematically, but donors' levels deeper than 0.1 eV were 0.4 eV from measured ones on average, and anion vacancies' 0.6 eV; formation energies were 0.5 eV off for Schottky and Frenkel pairs, nearly all in halides, and a like calculation of neutral oxygen vacancies was 0.8 eV off."}, "notes": ["Charges from +4 to −2 were calculated, in a supercell of 48 atoms whose images lie 10.3 Å apart. There, at one mean-value k-point, away from Γ, VASP relaxed 27 defect structures with PBEsol, and then, with r²SCAN+rVV10, the best at each charge that the defect held. A relaxation stops, often at its first step in the second functional, once it is predicted to gain under 4 meV more in the first or 8 meV in the second, and that gain is counted. One that runs out of steps may have up to 50 meV left. The size correction (after Kumagai and Oba) uses a static permittivity of 10.2.", "The remaining notes are on the crystal's structure and ground state.", "The gap in r²SCAN+rVV10 is typically 20 to 30% too narrow, by our tests.", "With spin–orbit coupling a gap in r²SCAN+rVV10 is usually too narrow, so it needn't be nearer the real one than the gap without."], "caution": "Some of these results are doubtful; see the notes after them.", "structure": {"cell": {"a": 5.974}, "sites": [["Zn", "4e", 0.2406, 0.2406, 0.2406], ["Te", "3c", 0, 0.5, 0.5], ["Se", "1a", 0, 0, 0]], "relaxed_in": "r²SCAN+rVV10", "starting_structure": "an ordered model of a disordered alloy, made by putting other elements into a structure from the Materials Project or the Crystallography Open Database and relaxing it with the learned potential PET-OMat"}, "values": {"host_band_gap_eV": 2.08, "stable_charges": [2, 1, 0, -1, -2], "transition_levels": [{"charges": "+2/+1", "above_valence_band_eV": 0.28, "below_conduction_band_eV": 1.8}, {"charges": "+1/0", "above_valence_band_eV": 0.47, "below_conduction_band_eV": 1.62}, {"charges": "0/-1", "above_valence_band_eV": 1.32, "below_conduction_band_eV": 0.76}, {"charges": "-1/-2", "above_valence_band_eV": 1.48, "below_conduction_band_eV": 0.6}], "formation_energy_with_fermi_level_at_valence_band_top_eV": {"+2": 1.2, "+1": 1.48, "0": 1.95, "-1": 3.27, "-2": 4.75}, "formation_energy_with_fermi_level_in_mid_gap_eV": 1.95, "growth_for_these_energies": {"favours_the_defect": "most", "chemical_potentials_from_elements_at_0_K_eV": {"Te": 0.0, "Zn": -1.07}, "in_equilibrium_with": ["the phases into which the crystal would decompose, in its place", "elemental Te", "solid ZnSe from the Materials Project"]}, "opposite_growth": {"chemical_potentials_from_elements_at_0_K_eV": {"Te": -1.07, "Zn": 0.0}, "in_equilibrium_with": ["the phases into which the crystal would decompose, in its place", "elemental Zn", "solid ZnSe from the Materials Project"], "adds_to_formation_energy_eV": 2.14}, "unpaired_electrons": {"+2": 0, "+1": 1, "0": 0, "-1": 1, "-2": 0}, "capture_of_a_carrier": {"charge_before": -1, "captures": "hole", "zero_phonon_line_eV": 1.33, "relaxation_energy_eV": 0.81, "mean_phonon_energy_meV": null, "huang_rhys_factor": null, "classical_barrier_to_nonradiative_capture_eV": null, "emission_peak_if_radiative_eV": 0.52, "emission_width_at_300_K_eV": 0.48}}, "ground_state": {"method": "r²SCAN+rVV10", "program": "our DFT code", "energy_above_hull_meV_per_atom": 18, "magnetic_order": "none"}, "notes_on_the_results": {"notes": ["Aligned by the mean electrostatic potential, HSE06's valence-band top lies 0.27 eV below r²SCAN+rVV10's, and its conduction-band bottom 0.24 eV above r²SCAN+rVV10's, whose gap is 1.58 eV with the supercell's settings. These values leave out spin–orbit coupling, which narrows the ground state's gap by 0.24 eV. Unless it is said below, a deep level stays put while those edges move, so its depth changes by that edge's shift.", "At a charge of +2, it has 3 Te at 2.86 Å and 1 Se at 2.95 Å, where Zn had 1 Se at 2.49 Å and 3 Te at 2.62 Å. At a charge of +1, with one unpaired electron and 53% of the atoms' spin on one Te and one Se, it has 3 Te at 2.85 to 2.90 Å and 1 Se at 3.27 Å, where Zn had 1 Se at 2.49 Å and 3 Te at 2.62 Å, and lies 0.6 Å off the site. At a charge of 0, it has 3 Te at 2.85 to 2.90 Å, where Zn had 1 Se at 2.49 Å and 3 Te at 2.62 Å, and lies 1.0 Å off the site. At a charge of −1, with one unpaired electron and 49% of the atoms' spin on one Te, it has 1 Se at 2.57 Å, 1 Zn at 2.69 Å and 2 Te at 3.21 to 3.24 Å, where Zn had 1 Se at 2.49 Å and 3 Te at 2.62 Å, and lies 1.4 Å off the site, and one Se atom has moved 1.3 Å away from the defect's site. At a charge of −2, it has 1 Se at 2.57 Å, 2 Zn at 2.60 to 3.12 Å and 1 Te at 3.19 Å, where Zn had 1 Se at 2.49 Å and 3 Te at 2.62 Å, and lies 1.7 Å off the site, and one Se atom has moved 1.5 Å away from the defect's site.", "These energies put the crystal 18 meV per atom above its competing phases of other formulas, which is within the functional's error, so it is taken as level with them, which narrows the chemical potentials' range or fixes them.", "At a charge of −1 the defect can capture a hole from the valence-band top, which frees 1.33 eV. The atoms then rearrange, by 32.0 amu^½ Å in mass-weighted distance, and give 0.81 eV to phonons, so the emission peaks at 0.52 eV. Of that relaxation, 0.06 eV is the correction for the cell's size, mostly for the ions' polarisation beyond it. The motion and its forces are only those within the cell. An atom moves by 1.5 Å or more, so that distance is too long if a like site lies nearer. By the forces that set off that motion, the phonons' mean energy is 8 meV, and so the Huang–Rhys factor is 104. That makes the band 0.19 eV wide at half its height in the cold, and 0.48 eV at 300 K. The two states' parabolas cross 0.08 eV up, which is the classical barrier to capture without light. Any error in HSE06's gap passes into these energies. One pair of parabolas doesn't describe so long a move, so the phonons' energy, the Huang–Rhys factor and the barrier can't be trusted. In our tests in GaN, this method's emission peaks were 0.15 to 0.9 eV too low.", "That near the valence-band top, and at so high a charge, (+2/+1) may not lie in the gap at all, given the error of the correction for the cell's size.", "With the Fermi level at the valence-band top, the formation energy is 2.22 eV at a charge of +3. By these runs that charge is never stable, and in a larger cell the defect may not keep it.", "The charges +1 and −1 are stable by 0.09 eV at most, which is within this method's error, so they may not all be stable. Only the nearest neighbours are listed, so longer bonds may be left out."]}, "run_times": {"this_property": ["Our DFT code, r²SCAN single point, 2 runs (8 atoms): 5 s (54 k-points) and 8 s (256 k-points) on 4 vCPUs (AMD EPYC 9R45).", "Our DFT code, r²SCAN single point with band energies, 3 runs (8 atoms): from 6 s (5×5×5 k-mesh, bands at 4 k-points) to 14 s (54 k-points, bands at 19 k-points) on 4 vCPUs, summing to 33 s.", "Our DFT code, HSE06 single point with band energies (8 atoms, 54 k-points, bands at 1 k-point): 15 s on 16 vCPUs (AMD EPYC).", "Our DFT code, r²SCAN DFPT Γ-point phonons, permittivity and Born charges with their ground state (8 atoms, 5×5×5 k-mesh, 5×5×5 k-mesh for the density and further k-points of its own for the field's response): 30 s on 16 vCPUs (AMD EPYC).", "pydefect, finite-size charge corrections, 27 runs: 2 to 3 s each on 4 vCPUs, summing to 55 s.", "Its runs, timed or not, include those on the perfect crystal, and any on an element, but not those behind its hull of competing phases."]}}